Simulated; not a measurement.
{"material": "amorphous SiO₂/largely crystalline HfO₂ with an oxide layer of 75% Nb and 25% Al", "family": "dipole layers between amorphous silica and largely crystalline hafnia", "design": {"dopant": "Nb", "codopant": "Al", "share": 25}, "added_cations_1e14_per_cm2": {"Al": 1.81, "Nb": 5.44}, "method": "Learned potentials made this structure. NEP89 quenched the two films, and PET-MAD relaxed them, and then, with every mass set to 25 u, melted the middle of the stack at 5000 K, held it at 3200 K for 4.5 ps, cooled it to 1400 K in 9 ps and then to 100 K, and relaxed it. r²SCAN at 500 eV (PAW, Γ point, dipole correction) then relaxed it for up to 12 steps, towards 0.12 eV/Å. Atoms tagged 0 stayed where the potentials put them, and those tagged 2 moved as one body. The undoped stacks' and crystalline oxides' values were calculated beforehand in the DFT code, with the same PAW files. A threshold shift is the vacuum step of a blank, which is the same stack with a layer of HfO₂, less this stack's.", "check_against_measurements": "This method missed its check: for six elements, differences between mean shifts were 0.32 V off, where 0.25 was allowed and predicting no change gives 0.44. That supports a large change's direction, and not its size. The other quantities are unchecked. Measured with Al alone, in other stacks: +40 mV for each 10¹⁴/cm² (Suarez-Segovia et al., IEEE Electron Device Letters), and +0.12 V for 0.56 nm of its oxide (Zheng et al., IEEE Transactions on Electron Devices, 2022). No measured shift was compared for Nb.", "limits": "There is no silicon channel, gate metal or fixed charge, and the layer was put at the interface by hand. The potentials have no explicit long-range electrostatics. PET-MAD's energies favour large dipoles more than r²SCAN's do, so it probably exaggerates differences between layers. The slab's free faces can set its gap. The melt's height is fixed by an assumed volume for each oxide, which the added thickness mostly repeats.", "note": "This is one small glass. Its step scatters from glass to glass by 0.6 to 1.2 V, depending on the layer, so only the mean of many is a prediction. A state's shares are as the DFT code divides it among the atoms, and another division would give other shares.", "zero_of_the_shifts": "The blank only adds HfO₂ to HfO₂, which should shift nothing, yet its vacuum step lies 0.26 ± 0.05 V from that of the stack with no layer, for an unknown cause. So the zero of these shifts is unsure by about that much, and those from the blank were mostly more negative than the measured ones. This layer's mean shift is negative from the blank and positive from the stack with no layer, so the calculation doesn't show which way it moves a threshold.", "threshold_shift_of_all_cells_V": {"mean": -0.023, "standard_error": 0.067, "cells": 127, "mean_from_the_stack_with_no_layer": 0.238}, "r2SCAN": {"vacuum_step_hafnia_less_silica_eV": -1.774, "slab_gap_eV": 3.397, "highest_filled_state_shares": {"O": 0.96, "Si": 0.0, "Hf": 0.02, "Nb": 0.02, "Al": 0.0}, "lowest_empty_state_shares": {"O": 0.3, "Si": 0.01, "Hf": 0.01, "Nb": 0.68, "Al": 0.0}, "threshold_shift_V": 0.346, "largest_force_left_eV_per_angstrom": 0.648, "dopants": {"Al": {"effective_coordination_number": 3.87, "oxygen_bond_angstrom": 1.777, "share_of_its_oxygens_on_Si": 0.38, "share_of_its_oxygens_on_Hf": 0.25}, "Nb": {"effective_coordination_number": 4.46, "oxygen_bond_angstrom": 1.909, "share_of_its_oxygens_on_Si": 0.25, "share_of_its_oxygens_on_Hf": 0.42}}, "Si_O_Si_bridges": 44, "oxygens_on_one_Si": 8, "O_O_bonds": 0}, "structure_from_the_learned_potentials": {"cell_angstrom": [10.5, 10.5, 30.0], "elements": "O Si Si Si O O O Si O O O Si Si O Si O Si Si Si O Si O O Si O O O Si Si O O O O O Si O O Si O O Si O O O O Si O O Si O O O O Si O Si O O O Si Si O O Si O O O O O O O O O O O O O O O Hf O O O Hf O O O Hf O O Hf O Hf O O O O Hf O O O Hf O O Hf O O Hf Hf Hf O O O Hf O Hf O O O O O Hf Hf Hf Hf O O O Hf Hf O O Hf O O O Hf Hf Hf O Hf O O O O O O O Nb O O Nb Nb Nb Nb O O O O O Nb Al O Al O O O O O O", "tags": "00111100000110111001000110100110001110100111110011010100111110001101111012212111111212121221211121122221122121122121221212122111122212221121222111111111111111111111111111", "positions_angstrom": [[3.377, 3.662, 6.175], [4.443, 4.417, 7.159], [7.258, 6.668, 9.278], [3.028, 9.691, 12.389], [5.558, 1.715, 17.255], [0.771, 7.1, 12.528], [4.053, 10.207, 8.624], [3.452, 9.07, 7.621], [10.32, 10.194, 5.989], [0.429, 7.787, 7.272], [9.6, 4.135, 7.487], [4.696, 7.242, 13.275], [4.49, 0.499, 9.991], [0.727, 4.237, 5.531], [6.105, 3.145, 13.506], [3.695, 1.914, 10.107], [0.634, 8.288, 11.443], [1.226, 7.245, 8.62], [0.24, 4.218, 8.605], [4.49, 3.302, 13.62], [5.361, 7.169, 7.103], [0.87, 9.965, 8.444], [9.397, 2.346, 5.498], [8.476, 9.164, 10.748], [0.356, 1.474, 10.405], [4.699, 8.564, 6.717], [8.353, 2.234, 10.826], [9.644, 3.925, 5.9], [10.428, 0.563, 9.119], [1.7, 9.472, 11.496], [9.113, 10.255, 9.726], [4.219, 6.012, 7.036], [7.773, 5.666, 8.131], [6.551, 6.678, 6.111], [0.416, 3.868, 13.886], [5.903, 3.31, 10.43], [10.211, 3.92, 10.085], [0.819, 9.331, 6.944], [2.55, 10.492, 13.726], [2.749, 7.837, 8.459], [1.814, 3.294, 6.378], [8.169, 7.891, 9.796], [10.176, 5.336, 14.199], [3.532, 8.221, 12.806], [6.429, 1.892, 12.525], [3.482, 4.418, 13.01], [6.019, 4.172, 6.766], [0.948, 5.666, 8.717], [6.754, 2.021, 10.936], [6.105, 0.803, 10.045], [9.992, 1.498, 7.865], [9.668, 8.848, 11.87], [1.41, 1.772, 5.968], [4.306, 3.421, 10.169], [2.364, 9.515, 6.493], [7.235, 5.285, 6.621], [8.268, 8.341, 14.523], [3.622, 4.319, 11.363], [0.546, 7.764, 9.961], [9.909, 2.662, 11.053], [7.004, 5.849, 12.056], [4.112, 3.984, 8.684], [5.928, 7.349, 8.631], [10.37, 1.303, 6.284], [7.161, 5.614, 10.488], [1.479, 0.059, 16.805], [1.483, 3.366, 7.976], [8.322, 6.558, 12.651], [4.154, 10.271, 11.405], [6.738, 4.504, 12.882], [3.963, 5.85, 13.667], [8.346, 4.826, 5.505], [0.006, 1.249, 18.86], [3.43, 5.234, 22.685], [10.429, 10.483, 22.682], [8.765, 1.329, 20.827], [6.929, 7.761, 22.494], [2.046, 6.197, 17.055], [3.37, 4.007, 18.827], [3.478, 7.969, 20.374], [5.126, 6.563, 20.902], [1.672, 1.314, 20.797], [1.799, 9.117, 20.588], [10.43, 3.76, 24.07], [0.035, 9.19, 18.82], [8.678, 2.466, 24.442], [6.805, 3.697, 18.812], [1.679, 1.097, 22.964], [0.193, 3.837, 18.285], [5.178, 7.719, 24.45], [3.43, 3.759, 24.067], [0.362, 8.182, 14.965], [5.181, 1.096, 22.964], [1.683, 6.584, 20.684], [1.587, 3.863, 20.536], [8.415, 9.039, 20.131], [3.428, 2.508, 22.481], [8.899, 0.008, 18.875], [5.182, 1.291, 20.734], [1.683, 4.906, 24.501], [3.429, 10.481, 22.678], [8.679, 6.352, 22.981], [1.679, 2.466, 24.435], [7.066, 0.88, 19.061], [1.688, 5.249, 18.967], [8.68, 10.163, 24.498], [10.43, 5.236, 22.689], [6.888, 7.75, 20.444], [10.428, 9.016, 24.077], [1.669, 10.464, 19.049], [10.318, 6.348, 18.906], [5.179, 2.465, 24.436], [10.422, 2.512, 22.483], [8.606, 5.233, 18.804], [5.18, 4.905, 24.5], [10.416, 7.828, 20.316], [10.42, 7.763, 22.495], [8.677, 7.72, 24.456], [5.071, 7.041, 16.482], [6.928, 2.509, 22.482], [5.158, 3.777, 20.675], [8.679, 1.099, 22.967], [6.956, 2.463, 20.407], [5.182, 6.348, 22.978], [6.931, 3.758, 24.069], [10.218, 0.192, 14.588], [5.266, 9.054, 20.12], [8.502, 9.606, 16.983], [5.191, 0.176, 18.73], [3.43, 9.014, 24.073], [6.931, 5.234, 22.686], [1.681, 10.162, 24.495], [10.464, 2.68, 20.321], [5.178, 10.161, 24.496], [1.677, 7.72, 24.448], [8.681, 4.907, 24.502], [5.145, 5.061, 19.164], [3.387, 2.632, 20.344], [6.93, 9.014, 24.076], [8.784, 3.857, 20.277], [1.68, 6.349, 22.978], [6.93, 10.481, 22.682], [3.427, 7.759, 22.493], [8.688, 6.633, 20.877], [7.098, 0.077, 14.541], [8.799, 1.738, 16.736], [3.388, 1.128, 18.893], [5.733, 6.859, 12.1], [8.651, 0.272, 15.549], [1.96, 4.139, 13.459], [3.199, 8.992, 18.396], [9.807, 7.106, 13.78], [1.436, 9.792, 15.181], [6.747, 8.089, 16.214], [6.5, 3.231, 16.833], [5.978, 9.294, 17.433], [3.623, 6.533, 18.931], [8.43, 4.253, 17.002], [5.724, 8.158, 14.225], [7.842, 6.922, 16.875], [3.349, 7.49, 17.064], [9.871, 3.228, 16.793], [6.861, 6.286, 19.063], [7.064, 9.159, 13.457], [5.304, 4.544, 17.03], [10.223, 3.077, 12.598], [2.886, 8.576, 15.621], [6.781, 2.949, 14.943], [7.278, 9.486, 11.777], [0.235, 3.117, 15.286]]}, "structure_after_r2SCAN": {"cell_angstrom": [10.5, 10.5, 30.0], "elements": "O Si Si Si O O O Si O O O Si Si O Si O Si Si Si O Si O O Si O O O Si Si O O O O O Si O O Si O O Si O O O O Si O O Si O O O O Si O Si O O O Si Si O O Si O O O O O O O O O O O O O O O Hf O O O Hf O O O Hf O O Hf O Hf O O O O Hf O O O Hf O O Hf O O Hf Hf Hf O O O Hf O Hf O O O O O Hf Hf Hf Hf O O O Hf Hf O O Hf O O O Hf Hf Hf O Hf O O O O O O O Nb O O Nb Nb Nb Nb O O O O O Nb Al O Al O O O O O O", "tags": "00111100000110111001000110100110001110100111110011010100111110001101111012212111111212121221211121122221122121122121221212122111122212221121222111111111111111111111111111", "positions_angstrom": [[3.377, 3.662, 6.175], [4.443, 4.417, 7.159], [7.3, 6.686, 9.259], [3.142, 9.457, 12.322], [6.268, 0.986, 17.146], [0.552, 7.201, 12.717], [4.053, 10.207, 8.624], [3.452, 9.07, 7.621], [10.32, 10.194, 5.989], [0.429, 7.787, 7.272], [9.6, 4.135, 7.487], [4.803, 7.056, 13.099], [4.543, 0.456, 9.976], [0.727, 4.237, 5.531], [6.269, 2.956, 13.423], [3.8, 1.889, 10.12], [0.543, 8.286, 11.519], [1.226, 7.245, 8.62], [0.24, 4.218, 8.605], [4.684, 3.194, 13.666], [5.361, 7.169, 7.103], [0.87, 9.965, 8.444], [9.397, 2.346, 5.498], [8.447, 9.21, 10.598], [0.437, 1.402, 10.395], [4.699, 8.564, 6.717], [8.425, 2.166, 10.814], [9.644, 3.925, 5.9], [10.428, 0.563, 9.119], [1.689, 9.409, 11.652], [9.028, 10.342, 9.595], [4.219, 6.012, 7.036], [7.773, 5.666, 8.131], [6.551, 6.678, 6.111], [0.675, 3.527, 13.815], [6.053, 3.262, 10.267], [10.258, 3.862, 10.092], [0.819, 9.331, 6.944], [2.933, 9.967, 13.855], [2.749, 7.837, 8.459], [1.814, 3.294, 6.378], [8.23, 7.938, 9.63], [10.414, 4.922, 14.181], [3.664, 7.939, 12.439], [6.414, 1.732, 12.375], [3.677, 4.264, 12.984], [6.019, 4.172, 6.766], [0.948, 5.666, 8.717], [6.829, 1.944, 10.818], [6.16, 0.734, 9.938], [9.992, 1.498, 7.865], [9.632, 9.015, 11.694], [1.41, 1.772, 5.968], [4.438, 3.378, 10.12], [2.364, 9.515, 6.493], [7.235, 5.285, 6.621], [8.369, 8.317, 14.411], [3.851, 4.253, 11.358], [0.637, 7.707, 10.043], [9.981, 2.574, 11.025], [7.192, 5.677, 12.029], [4.112, 3.984, 8.684], [5.928, 7.349, 8.631], [10.37, 1.303, 6.284], [7.467, 5.62, 10.465], [2.103, -0.642, 16.762], [1.483, 3.366, 7.976], [8.385, 6.375, 12.838], [4.177, 10.208, 11.365], [6.92, 4.271, 12.745], [4.069, 5.715, 13.638], [8.346, 4.826, 5.505], [0.613, 0.326, 18.691], [4.077, 4.192, 22.514], [11.076, 9.441, 22.511], [9.417, 0.311, 20.678], [7.576, 6.719, 22.324], [2.571, 5.188, 16.906], [4.019, 3.109, 18.72], [4.102, 7.007, 20.167], [5.784, 5.596, 20.71], [2.309, 0.319, 20.637], [2.426, 8.126, 20.444], [11.077, 2.718, 23.899], [0.663, 8.264, 18.68], [9.325, 1.424, 24.271], [7.514, 2.881, 18.736], [2.326, 0.055, 22.793], [0.684, 2.969, 18.214], [5.826, 6.677, 24.279], [4.077, 2.717, 23.896], [0.44, 7.673, 15.298], [5.828, 0.054, 22.793], [2.377, 5.584, 20.523], [2.216, 2.869, 20.376], [9.107, 8.037, 20.071], [4.075, 1.466, 22.31], [9.536, -0.936, 18.834], [5.806, 0.306, 20.569], [2.33, 3.864, 24.33], [4.076, 9.439, 22.508], [9.326, 5.31, 22.811], [2.326, 1.424, 24.264], [7.702, -0.027, 18.943], [2.309, 4.287, 18.843], [9.327, 9.121, 24.327], [11.077, 4.194, 22.518], [7.499, 6.841, 20.259], [11.076, 7.974, 23.906], [2.289, 9.536, 18.905], [10.982, 5.453, 18.796], [5.827, 1.423, 24.265], [11.069, 1.469, 22.312], [9.256, 4.313, 18.9], [5.827, 3.863, 24.329], [11.073, 6.902, 20.169], [11.068, 6.721, 22.324], [9.324, 6.678, 24.286], [5.479, 6.233, 16.023], [7.575, 1.467, 22.311], [5.806, 2.793, 20.517], [9.326, 0.057, 22.796], [7.583, 1.544, 20.258], [5.829, 5.306, 22.807], [7.578, 2.716, 23.899], [10.666, -0.326, 14.571], [5.892, 8.096, 19.836], [9.064, 9.132, 16.91], [5.849, -0.648, 18.525], [4.077, 7.972, 23.902], [7.579, 4.192, 22.516], [2.328, 9.119, 24.324], [11.089, 1.697, 20.19], [5.826, 9.119, 24.325], [2.324, 6.678, 24.278], [9.328, 3.865, 24.331], [5.794, 4.178, 19.031], [4.038, 1.681, 20.192], [7.577, 7.972, 23.905], [9.405, 2.847, 20.293], [2.327, 5.307, 22.807], [7.578, 9.439, 22.511], [4.074, 6.717, 22.322], [9.29, 5.592, 20.694], [7.517, 0.044, 14.351], [9.135, 1.314, 16.489], [4.022, 0.205, 18.719], [5.844, 6.573, 11.993], [9.03, -0.261, 15.41], [2.162, 3.892, 13.326], [3.675, 8.0, 18.184], [9.825, 6.693, 14.142], [1.8, 9.118, 15.185], [6.995, 7.364, 15.754], [7.182, 2.534, 16.678], [6.499, 8.491, 17.135], [4.279, 5.637, 18.674], [8.983, 3.751, 16.924], [5.84, 8.021, 14.032], [8.423, 6.277, 15.856], [3.775, 6.556, 16.821], [10.341, 2.656, 16.642], [7.54, 5.51, 18.765], [7.173, 9.16, 13.316], [5.963, 3.832, 17.003], [10.362, 2.84, 12.569], [3.076, 7.658, 15.484], [7.061, 2.683, 14.786], [7.2, 9.383, 11.616], [0.682, 2.669, 15.149]]}, "run_times": ["melt and quench of 2 cells with the learned potential PET-MAD, 64 runs (170 atoms): 2,141 to 6,332 s each on 4 vCPUs (AMD EPYC, Intel Xeon).", "r²SCAN relaxation, 128 runs (170 atoms): 119 to 1,205 s each on 16 vCPUs (AMD EPYC, Intel Xeon).", "HSE06 single point, 4 runs (170 atoms): 407 to 812 s each on 16 vCPUs (AMD EPYC)."]}